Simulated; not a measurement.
{"formula": "Na3Rh2US6", "space_group": "C2/m", "property": "magnetic ground state among collinear orders", "method": {"name": "r²SCAN", "program": "dft", "known_error": "On compounds of Ce, Yb and the actinides in our tests, it told rightly whether a magnet has a net moment or is an antiferromagnet in 29 of 41, and gave moments to 30 of 43 that have no magnetic order. Its competing phases and elements may have used any of our builds. Put on one zero, their energies agreed within 0.13 meV per atom in nine of ten, but about one magnetic run in fifty ended in another state."}, "notes": ["The moments are spins alone, and a site's is that within a sphere whose radius is about 0.4 of its atom's shortest bond.", "A label such as S2 counts that element's sites, in the structure's order.", "The values with spin–orbit coupling rest on a further run, with no atom moved and the spins started along c. All the others leave it out. A small change in an actinide's spin doesn't show that the coupling matters little.", "A partly filled 5f shell has several states in r²SCAN, and a calculation can end in one that is up to 0.1 eV per atom above the lowest, with another gap and another ranking of the magnetic orders.", "The moments on uranium are the spins alone, without the orbital moment, which opposes the spin and is usually as large or larger. The real moments on uranium, and their order, may be quite different, or they may vanish.", "The fillings of the 5f orbitals in these states weren't compared, so some of the difference between them may not be a coupling of the spins.", "r²SCAN puts the filled 5f levels of uranium too high and the empty ones too low, which can close a gap.", "r²SCAN can give a metal moments that are too large, or that the real one lacks, and can choose the wrong order."], "caution": "Some of these results are doubtful; see the notes after them.", "structure": {"cell": {"a": 6.291, "b": 10.894, "c": 7.037, "beta": 107.58}, "sites": [["Na", "2a", 0, 0, 0], ["Na", "4g", 0, 0.3398, 0], ["Rh", "4h", 0, 0.1668, 0.5], ["U", "2d", 0, 0.5, 0.5], ["S", "4i", 0.2053, 0, 0.71], ["S", "8j", 0.2533, 0.3171, 0.7097]], "relaxed_in": "r²SCAN", "starting_structure": "a calculated one from the Alexandria database"}, "values": {"magnetic_order": "antiferromagnetic", "kind_of_order_is_decided_in_this_method": true, "net_moment_μB_per_formula_unit": 0.0, "site_moments_μB": {"Rh": [0.08, -0.08], "U": [1.97, -1.97], "S2": [0.03, -0.03]}, "with_spin_orbit": {"sizes_of_spin_moments_μB": {"U": 1.82}}, "without_it_on_the_same_k_points": {"sizes_of_spin_moments_μB": {"U": 1.97}}, "list_of_orders": [{"order": "spins opposed in 2/3 of the U–U pairs at 6.29 Å and none at 7.04 Å", "energy_meV_per_magnetic_atom": -25}, {"order": "the ground state's order (spins opposed in 2/3 of the U–U pairs at 6.29 Å and all at 7.04 Å)", "energy_meV_per_magnetic_atom": -24}, {"order": "parallel spins", "energy_meV_per_magnetic_atom": 0}, {"order": "spins opposed in none of the U–U pairs at 6.29 Å and all at 7.04 Å", "energy_meV_per_magnetic_atom": 2.7}]}, "ground_state": {"method": "r²SCAN", "program": "dft", "energy_above_hull_meV_per_atom": 61}, "notes_on_the_results": {"notes": ["By their coarse meshes of k-points, the list's energies can be several meV off.", "Spins are opposed in 2/3 of the U–U pairs at 6.29 Å and in all at 7.04 Å. The spins form alternating (1 1 −1) layers, 4.8 Å apart. With its spins parallel, the net moment is 2.89 μB per formula unit, which counts the spin outside the spheres too.", "This is the lowest state found from seven collinear starts. The list's distances and energies, per U, are from rougher runs with fewer k-points, on the structure relaxed from parallel spins. With the two compared states relaxed and with the full k-points, this state lies 24 meV per U below parallel spins. The order that is lowest in the list has no final run to set against this one, so the pattern of the opposed spins is in doubt. The list leaves out the state without moments, which lies at +838.", "The ground state's bands, in r²SCAN, touch or overlap only slightly, and that functional can close a real gap."]}}